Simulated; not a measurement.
{"formula": "SrLa3Ir8", "space_group": "R3m", "property": "orbital make-up of the electronic states", "method": {"name": "r²SCAN, with Löwdin's projections of the states", "program": "our DFT code", "known_error": "In our tests on 61 crystals, our DFT code and VASP agreed within 0.05 eV on a centre and 1 point on a share nine times in ten, but another choice of orbitals often changes a share by 10 to 60% of itself, and typically moves a centre by 0.1 eV, or by 0.3 for an early metal's d and 0.7 for a metal's p."}, "notes": ["Our DFT code projects the states on free atoms' orbitals, made orthogonal by Löwdin's method, and our own script averages over energy, so counts and shares are approximate.", "A shell's centre is the mean energy of the middle 80% of its filled states, over all its element's atoms, and its marks are the means around their 10% and 90% points. Its count includes its share of the bonds, so a formally empty shell has one too.", "Energies are from the Fermi level, and states are counted down to −12 eV, or −17 for La 5d. A shell may have gaps between its marks, so its centre is a mean and needn't be a level. Weight in a distant band can pull a mark far out, and the centre too.", "Densities of states are of both spins, and are converged to about 5%, except beside narrow peaks and in dips. Those at the Fermi level are averaged over about 0.1 eV, so beside a steep edge they take in its tail.", "The rest of the states lies in shells that aren't named, such as most elements' outer s, or in no orbital, as between the atoms. Most metals' empty p shells aren't projected on, so their neighbours' counts and shares take in part of that weight.", "The empty d shell of Sr is projected on for the shares, and not for the counts.", "The d shells of Sr and La are wide enough to take in part of the neighbours' states, so their weight in the filled states and at the Fermi level can be too high.", "The f shell of La is empty in the free atom, so its count is mixed in from other states, and its weight in the filled states and at the Fermi level depends much on the projection.", "These states are calculated without spin–orbit coupling, which would split Ir 5d."], "structure": {"cell": {"a": 5.445, "c": 26.697}, "sites": [["Sr", "3a", 0, 0, 0], ["La", "3a", 0, 0, 0.1239], ["La", "3a", 0, 0, 0.5009], ["La", "3a", 0, 0, 0.627], ["Ir", "3a", 0, 0, 0.313], ["Ir", "3a", 0, 0, 0.8129], ["Ir", "9b", 0.166, 0.834, 0.3967], ["Ir", "9b", 0.1672, 0.8328, 0.8958]], "relaxed_in": "r²SCAN", "starting_structure": "a calculated one from the Alexandria database"}, "values": {"filled_shells": {"La 5d": {"electrons_per_atom": 2.3, "centre_eV": -2.95, "lower_mark_eV": -5.5, "upper_mark_eV": -0.9}, "La 4f": {"electrons_per_atom": 0.3, "centre_eV": -1.88, "lower_mark_eV": -4.2, "upper_mark_eV": -0.4}, "Ir 5d": {"electrons_per_atom": 8.0, "centre_eV": -2.57, "lower_mark_eV": -4.7, "upper_mark_eV": -0.6}}, "states_at_the_fermi_level_per_eV_per_atom": 0.82, "mean_states_per_eV_per_atom_in_ranges_from_the_fermi_level": {"−1.5 to 0 eV": 1.23, "−0.3 to 0 eV": 1.22, "0 to 0.3 eV": 0.4, "0 to 1.5 eV": 0.55}, "shares_at_the_fermi_level_percent": {"Ir 5d": 83, "La 5d": 9, "Sr 4d": 2, "La 4f": 2, "the rest": 5}, "states_at_the_fermi_level_per_eV_per_atom_of_its_element": {"Sr 4d": 0.19, "La 5d": 0.3, "La 4f": 0.05, "Ir 5d": 1.02}}, "ground_state": {"method": "r²SCAN", "program": "our DFT code", "energy_above_hull_meV_per_atom": 7, "magnetic_order": "none"}, "notes_on_the_results": {"notes": ["Within 1.5 eV of the Fermi level the density of states, per eV and atom and averaged over about 0.1 eV, is highest (2.18) at −0.85 eV. It stays above half of that from −1.18 to −0.58 eV. Within 1.5 eV of the Fermi level it is lowest (0.28) at the upper end of that range."]}, "run_times": {"this_property": ["Our DFT code, r²SCAN single point with density of states, 2 runs (12 atoms, 8×8×8 k-mesh, 14×14×14 k-mesh for the density of states): 90 s to 1.9 min each on 16 vCPUs (AMD EPYC).", "Of these, the runs added for the analysis of the shells (methods run: r²SCAN) used 24 vCPU-minutes.", "Of these, the runs added for the analysis of the Fermi level (methods run: r²SCAN) used 30 vCPU-minutes.", "A calculation may also rest on runs that weren't added for it."]}}